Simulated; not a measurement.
{"formula": "Li2AgCrCl6", "space_group": "R3", "property": "refractive index and optical absorption", "method": {"name": "r²SCAN+U by independent particles, moved to HSE06's gap, without excitons, local fields, phonons or spin–orbit coupling", "program": "dft", "known_error": "We have no test on magnets, and in our tests on 54 other crystals with direct gaps over 1.2 eV, it missed the refractive index measured below the gap by 3% on average."}, "notes": ["In a magnet one shift for all transitions is crude, and those within an ion's own shell, which colour many such crystals, are missing.", "The onsets share the error of HSE06's gap. In our tests on 44 magnetic insulators of 3d metals, HSE06 missed the measured gap, mostly an edge of absorption, by 0.7 eV on average, and was usually too wide.", "Coordinates of k are in the reciprocal axes of the conventional cell.", "The remaining notes are on the crystal's structure and ground state.", "In our tests on five chlorides and bromides, the gap in r²SCAN with a U was up to 1.5 eV too narrow.", "r²SCAN+U can choose the wrong magnetic order, or give one to a crystal that really has none."], "structure": {"cell": {"a": 6.338, "c": 17.503}, "sites": [["Li", "3a", 0, 0, 0], ["Li", "3a", 0, 0, 0.4836], ["Ag", "3a", 0, 0, 0.1905], ["Cr", "3a", 0, 0, 0.6759], ["Cl", "9b", 0.0098, 0.318, 0.7508], ["Cl", "9b", 0.0211, 0.7143, 0.5939]], "relaxed_in": "r²SCAN+U (U = 1 eV on Cr)", "starting_structure": "a calculated one from the Alexandria database"}, "values": {"refractive_index_at_long_wavelengths": 1.93, "electronic_permittivity": 3.72, "refractive_index_at_589_nm": 2.01, "refractive_index_at_589_nm_by_polarisation": {"across c": 2.0, "along c": 2.02}, "birefringence_at_long_wavelengths": 0.014, "birefringence_at_589_nm": 0.02, "abbe_number": 13, "onset_of_direct_absorption_at_1_per_μm_eV": 3.25, "onset_above_band_gap_eV": 0.1, "onset_of_direct_absorption_at_10_per_μm_eV": 3.32, "direct_absorption_at_589_nm_per_μm": 0, "efficiency_of_an_ideal_solar_cell_0.5_μm_thick_by_direct_absorption_percent": 2.3}, "ground_state": {"method": "r²SCAN+U", "program": "dft", "energy_above_hull_meV_per_atom": 20, "magnetic_order": "ferromagnetic"}, "notes_on_the_results": {"notes": ["Every transition is moved up by 1.16 eV, which makes the least direct gap 3.25 eV, as in HSE06. The band gap in HSE06 is 3.14 eV, and without phonons nothing is absorbed between the two.", "The transition across r²SCAN+U's least direct gap, at the zone-boundary point k = (0, 0.5, 1), is weak: its Kane energy 2|p|²/m is 0.02 eV, as a mean over polarisations (0.04 across c and 0.00 along c). The first transition at that point whose mean Kane energy is 1 eV or more lies 2.99 eV higher. But absorption is strong just above that gap, so the transition across the least direct gap doesn't describe the edge.", "The polarisations' onsets lie close together: their spread, from where one reaches 1 per μm to where all do, is 0.01 eV.", "Up to 10 eV, the mean ε₂, smoothed by 0.1 eV, has peaks of 3.1 at 3.5 eV, 2.7 at 5.0 eV, 2.8 at 6.6 eV and 2.2 at 8.8 eV.", "Sunlight (AM1.5G) offers 1.2 mA/cm² above the band gap of 3.14 eV, of which a film 500 nm thick on a mirror, with no reflection at its front, absorbs 0.9 by direct transitions. With only the radiative loss of a perfect absorber with that gap, a film's efficiency would be 2.3%."]}, "run_times": {"this_property": ["HSE06 single point with band energies (10 atoms, 50 k-points, bands at 4 k-points, spin-polarised): 60 s on 16 vCPUs (Intel Xeon).", "r²SCAN+U single point with independent-particle optics (10 atoms, 256 k-points, 87 bands, k·p interpolation between the k-points, spin-polarised): 73 s on 16 vCPUs (Intel Xeon).", "r²SCAN+U single point with independent-particle optics (10 atoms, 256 k-points, 1 k-point for the optics, 22 empty bands, spin-polarised): 28 s on 16 vCPUs (Intel Xeon).", "Together these used 43 vCPU-minutes."]}}